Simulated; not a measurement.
{"formula": "Hf2Rh3Zn2", "space_group": "C2/m", "property": "optical response and colour of a metal", "method": {"name": "r²SCAN", "program": "dft", "known_error": "In our tests on 21 metals, its reflectance near 633 nm missed the measured one by 4 percentage points in the median, but by 19 to 28 in copper, TiN and AuAl₂, and in an earlier test by 38 in VN."}, "notes": ["The spectrum is that of independent particles, without local fields or spin–orbit coupling. The free electrons' damping isn't calculated, but taken as 0.1 eV. The transitions between bands are smeared by 0.1 eV, and their lifetimes, which would smooth peaks and dips, are left out.", "A reflectance is a flat surface's at normal incidence, and the colour is that of its mirror reflection in daylight. They and ε are means over polarisations. The film is free-standing and has that mean ε, and the sunlight is AM1.5G. The sphere is far smaller than the wavelength, and a value for a range is a mean over photon energy.", "The lowest plasmon is taken as the first energy at which ε₁ rises through zero with an ε₂ under 2, or under 5 if that zero is sharp. The strongest peak of energy loss can lie far higher. Over 8 eV ε₁ often grazes zero, so the plasmon can be many eV wide, and another zero could have counted. Its energy hasn't been tested against measurement."], "values": {"unscreened_plasma_energy_of_free_electrons_eV": 4.0, "least_unscreened_plasma_energy_over_polarisations_eV": 3.88, "polarisation_of_plasmon_and_onset": "none, as they are those of the mean ε", "lowest_plasmon_eV": 13.2, "interband_onset_eV": null, "reflectance_percent": {"450 nm": 42, "550 nm": 49, "633 nm": 51, "650 nm": 51}, "permittivity_at_633_nm": {"ε1": 3.1, "ε2": 20}, "interband_ε2": {"0.5 eV": 22, "0.75 eV": 31, "1 eV": 27, "1.25 eV": 27, "1.5 eV": 23, "2 eV": 20, "3 eV": 13, "5 eV": 14}, "colour_CIELAB": {"L*": 75, "a*": 0, "b*": 7, "C*": 7}, "sunlight_absorbed_by_an_opaque_piece_percent": 48, "daylight_through_a_10_nm_film_percent": 26, "width_of_hyperbolic_range_eV": 0.0, "absorption_of_a_small_sphere_in_water_um2_per_um3": {"400 to 700 nm": 14, "700 to 1350 nm": 5.2}, "mean_interband_ε2_from_800_to_2500_nm": 27}, "structure": {"cell": {"a": 7.814, "b": 4.491, "c": 7.398, "beta": 120.21}, "sites": [["Hf", "4i", 0.2533, 0, 0.8342], ["Rh", "2a", 0, 0, 0], ["Rh", "4i", 0.4589, 0, 0.2619], ["Zn", "4i", 0.1942, 0, 0.4001]], "relaxed_in": "r²SCAN", "starting_structure": "a calculated one from the Alexandria database"}, "ground_state": {"method": "r²SCAN", "program": "dft", "energy_above_hull_meV_per_atom": 72, "magnetic_order": "none"}, "notes_on_the_results": {"notes": ["The free electrons' plasma energy is 4.00 eV (4.1 at 23° from a, 4.0 along b and 3.9 at 53° from c). The mean ε₁ first rises through zero at 0.68 eV, but with an ε₂ of 36 that is too damped to count as a plasmon. The lowest zero that is sharp, or has little loss, is the plasmon at 13.20 eV.", "Up to 8 eV, the mean ε₂ of the transitions between bands has local peaks of 31 at 0.8 eV and 16 at 4.4 eV. It is already over 1 at 0.3 eV, the lowest energy that is looked at, so no onset is given. A clear window, in which it stays under 1 just above the plasmon, is looked for only where the plasmon lies under 5 eV.", "At 633 nm, by axis, ε is 0.07 + 18i at 18° from a, 1.7 + 24i at 49° from c and 7.4 + 19i along b. Depending on the polarisation, the reflectance runs from 48 to 58%, a contrast of 10 points.", "The absorption of a small sphere of it in water has no strong, clear peak between 0.5 and 5 eV, but rises to 38 μm² per μm³ by 5 eV. The sphere's plasmon needs ε₁ near −3.5 and a small ε₂.", "From 0.60 eV to 1.92 eV, ε₁ is negative for one polarisation and positive for another, and that is the widest of several such stretches. But to count as hyperbolic it has to be larger in size than ε₂ in both, and no such range is 0.05 eV wide. Within that stretch it comes nearest at 1.64 eV, where ε is −3.3 + 20i at 18° from c and 8.7 + 27i at 48° from a."]}, "run_times": {"this_property": ["r²SCAN single point with independent-particle optics (7 atoms, 576 k-points, 288-point k-mesh for the optics, 124 bands, k·p interpolation between the k-points): 1.8 min on 4 vCPUs (AMD EPYC)."]}}